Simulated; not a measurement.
{"formula": "GdSbI6", "space_group": "C2", "property": "refractive index and optical absorption", "method": {"name": "r²SCAN+rVV10 by independent particles, moved to HSE06's gap, without excitons, local fields, phonons or spin–orbit coupling", "program": "dft", "known_error": "We have no test on magnets, and in our tests on 54 other crystals with direct gaps over 1.2 eV, it missed the refractive index measured below the gap by 3% on average."}, "notes": ["Spin–orbit coupling, which is left out, narrows the band gap by an estimated 0.31 eV, and may move the onsets by as much. A solar cell's efficiency could be far from this one.", "The onsets share the error of HSE06's gap. In our tests on 31 oxides and halides of Zn, Cd, Ga, In, Ge, Sn or Sb, HSE06's gap was nearly always narrower than the measured one, by 0.55 eV on average.", "Coordinates of k are in the reciprocal axes of the conventional cell.", "The remaining notes are on the crystal's structure and ground state.", "The gap of a halide in r²SCAN+rVV10 is typically 25 to 35% too narrow, by our tests.", "With spin–orbit coupling a gap in r²SCAN+rVV10 is usually too narrow, so it needn't be nearer the real one than the gap without.", "r²SCAN+rVV10 can choose the wrong magnetic order, or give one to a crystal that really has none."], "caution": "The crystal's structure or ground state is in some doubt; see the notes after the results.", "structure": {"cell": {"a": 7.519, "b": 13.012, "c": 7.381, "beta": 109.67}, "sites": [["Gd", "2a", 0, 0, 0], ["Sb", "2a", 0, 0.6667, 0], ["I", "4c", 0.2426, 0.8324, 0.2557], ["I", "4c", 0.246, 0.6648, 0.7494], ["I", "4c", 0.2499, 0.0036, 0.7484]], "relaxed_in": "r²SCAN+rVV10", "starting_structure": "a calculated one from the Open Quantum Materials Database"}, "values": {"refractive_index_at_long_wavelengths": 2.34, "electronic_permittivity": 5.47, "refractive_index_at_589_nm": 2.51, "refractive_index_at_589_nm_by_polarisation": {"perpendicular to the ab plane": 2.46, "along b": 2.54, "along a": 2.54}, "birefringence_at_long_wavelengths": 0.054, "birefringence_at_589_nm": 0.079, "abbe_number": 9.6, "onset_of_direct_absorption_at_1_per_μm_eV": 3.21, "onset_above_band_gap_eV": 0.21, "onset_of_direct_absorption_at_10_per_μm_eV": 3.6, "direct_absorption_at_589_nm_per_μm": 0, "efficiency_of_an_ideal_solar_cell_0.5_μm_thick_by_direct_absorption_percent": 2.6}, "ground_state": {"method": "r²SCAN+rVV10", "program": "dft", "energy_above_hull_meV_per_atom": 4, "magnetic_order": "ferromagnetic", "kind_of_order_is_decided_in_this_method": false}, "notes_on_the_results": {"notes": ["Every transition is moved up by 0.82 eV, which makes the least direct gap 3.12 eV, as in HSE06. The band gap in HSE06 is 2.99 eV, and without phonons nothing is absorbed between the two.", "The transition across r²SCAN+rVV10's least direct gap, at a point near k = (0.24, 0.06, 0.23), is forbidden or nearly so: its Kane energy 2|p|²/m is under 0.01 eV. The first transition at that point whose mean Kane energy is 1 eV or more lies 0.39 eV higher.", "Some polarisation reaches 1 per μm at 3.18 eV, and at 3.26 eV all of them do, a spread of 0.09 eV. The first polarisation lies nearly perpendicular to the ab plane and the last along b, 90° apart.", "Up to 10 eV, the mean ε₂, smoothed by 0.1 eV, has peaks of 11 at 4.0 eV, 9.2 at 5.1 eV and 5.0 at 8.5 eV.", "Sunlight (AM1.5G) offers 1.9 mA/cm² above the band gap of 2.99 eV, of which a film 500 nm thick on a mirror, with no reflection at its front, absorbs 1.0 by direct transitions. With only the radiative loss of a perfect absorber with that gap, a film's efficiency would be 2.6%.", "In a magnet one shift for all transitions is crude, and those within an ion's own shell, which colour many such crystals, are missing. Local fields would lower the index and the absorption most for light polarised perpendicular to its layers. In our tests on four layered semiconductors, that index less the one within the layers was 0.2 to 0.6 too high, so a large birefringence may be half the real one, and a small one many times too small or of the wrong sign. If p, d or f levels of Sb and I form a band edge, spin–orbit coupling mixes them, which can brighten a weak or forbidden transition, though not one that parity forbids, and can shrink the spread between polarisations. r²SCAN+rVV10 misplaces the f levels of Gd, so the transitions from or to them are unreliable.", "The remaining notes are on the crystal's structure and ground state.", "The magnetic order is undecided, since the lowest states are too close to rank with confidence. The spins lie 7.4 Å or more apart and hardly couple, so they would be paramagnetic at all but the lowest temperatures."]}, "run_times": {"this_property": ["HSE06 single point with band energies (8 atoms, 3×3×3 k-mesh, bands at 9 k-points, spin-polarised): 2.2 min on 16 vCPUs (Intel Xeon).", "r²SCAN+rVV10 single point with independent-particle optics (8 atoms, 180 k-points, 140 bands, k·p interpolation between the k-points, spin-polarised): 2.3 min on 16 vCPUs (Intel Xeon).", "r²SCAN+rVV10 single point with independent-particle optics (8 atoms, 180 k-points, 1 k-point for the optics, 31 empty bands, spin-polarised): 2.2 min on 16 vCPUs (Intel Xeon).", "Together these used 1.8 vCPU-hours."]}}